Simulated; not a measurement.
{"formula": "AgAlSe2", "space_group": "I-42d", "property": "an insulator's gap by GW with its levels iterated, and r²SCAN's screening held", "method": {"name": "evGW₀, starting from the crystal as relaxed in r²SCAN", "program": "VASP 6.6.1; our DFT code", "as_run": ["evGW₀, by VASP on top of our DFT code's G₀W₀, on the structure that r²SCAN relaxed in our DFT code, without spin–orbit coupling or phonons. The levels in G are iterated, while the orbitals and the screening stay r²SCAN's."], "by_quantity": ["band gap, least direct gap: evGW₀"], "in_general": "The quasiparticle levels are put back into the Green's function until they reproduce themselves, while the orbitals and the screening stay r²SCAN's. That suits s and p semiconductors, and fails where r²SCAN's bands are poor. Spin–orbit coupling and phonons are left out. On nine simple solids it missed measured gaps, with phonons' effect removed, by 0.1 eV on average and 0.4 at worst. Those tests extrapolated the basis, where this calculation takes our DFT code's correction for it, and their errors needn't hold where compact d or f levels form a band edge. Our DFT code calculates the first step and VASP the further cycles. Our own scripts extrapolate the first step in k-points, apply our DFT code's correction for the incomplete basis, add the cycles' change, and interpolate onto denser bands."}, "notes": ["evGW₀, by VASP on top of our DFT code's G₀W₀, on the structure that r²SCAN relaxed in our DFT code, without spin–orbit coupling or phonons. The levels in G are iterated, while the orbitals and the screening stay r²SCAN's."], "caution": "Some of these results are doubtful; see the notes after them.", "values": {"band_gap_by_evGW₀_in_eV": 2.94, "least_direct_gap_by_evGW₀_in_eV": 2.94}, "structure": {"cell": {"a": 6, "c": 10.939}, "sites": [["Ag", "4a", 0, 0, 0], ["Al", "4b", 0, 0, 0.5], ["Se", "8d", 0.2876, 0.25, 0.125]], "relaxed_in": "r²SCAN", "starting_structure": "a measured one from the Crystallography Open Database"}, "notes_on_the_results": {"notes": ["Band gap by evGW₀: 2.94 eV, direct, at Γ.", "Between the two edge states r²SCAN gives a gap of 1.79 eV, one step of GW from it gives 2.77 and evGW₀ gives 2.94.", "One step keeps only the share Z of the correction, 0.77 at the top and 0.81 at the bottom.", "Convergence: the first step is our DFT code's, extrapolated in its k-mesh, and with that program's own correction for its incomplete basis, which VASP's cycles lack. What the cycles add to it is VASP's, on 16 k-points with the screening cut off at 100 eV. The numerical error is about ±0.27 eV, its largest part from the first step. That error's share from the basis isn't measured for this crystal, but is taken as 40% of G₀W₀'s correction for it, and at least 0.25 eV, with more for the cycles.", "The compact d levels of Ag converge very slowly with the basis in GW, so where they form a band edge, the gap rests on our DFT code's correction for that basis, and may be off by a few tenths of an eV."], "on_the_method": {"caveats": ["The compact d levels of Ag converge very slowly with the basis in GW, so where they form a band edge, the gap rests on our DFT code's correction for that basis, and may be off by a few tenths of an eV.", "The numerical error is about ±0.27 eV, its largest part from the first step. That error's share from the basis isn't measured for this crystal, but is taken as 40% of G₀W₀'s correction for it, and at least 0.25 eV, with more for the cycles."], "uncertainty_of_the_calculation": {"band gap": "0.27 eV"}}}, "run_times": {"this_calculation": ["Our DFT code, G₀W₀@r²SCAN quasiparticle energies with their ground state, 2 runs (8 atoms, 501 bands, 100 eV screening cutoff): 20 s (16 k-points) and 34 s (32 k-points) on 4 vCPUs (AMD EPYC).", "Our DFT code, G₀W₀@r²SCAN quasiparticle energies without the basis correction, with their ground state (8 atoms, 32 k-points, 501 bands, 100 eV screening cutoff): 32 s on 4 vCPUs (AMD EPYC).", "Our DFT code, G₀W₀@r²SCAN quasiparticle energies with the basis correction, with their ground state (8 atoms, 32 k-points, 315 bands, 101 eV screening cutoff): 28 s on 4 vCPUs (AMD EPYC).", "Our DFT code, r²SCAN single point with band energies (8 atoms, 75 k-points, bands at 6 k-points): 6 s on 4 vCPUs (AMD EPYC)."]}}